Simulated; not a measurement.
{"formula": "Mg3Zr5", "space_group": "Pmm2", "property": "Bader charges", "method": {"name": "r²SCAN, with Bader's analysis of the density", "program": "our DFT code", "known_error": "In our tests on over 100 crystals, our DFT code's and VASP's mean charges of an element differed by 0.01 e in the median, and by about 0.3 e at most, in perchlorates, where our DFT code's match a calculation with all the electrons."}, "notes": ["Sites are numbered by element in the order of the structure's list, and are given only where an element's atoms differ by 0.05 e or more.", "A Bader charge is not an oxidation state: in a salt it's usually smaller, and in an alloy it also counts how the atoms share the space.", "Our own script averages the atoms' charges, and gives any maximum of the density on a bond between two like atoms of a non-metal or metalloid to those atoms.", "Electrons between the atoms, as in an electride, count as an atom's unless the density has a maximum there."], "structure": {"cell": {"a": 3.195, "b": 6.403, "c": 8.989}, "sites": [["Mg", "1a", 0, 0, 0], ["Mg", "2h", 0.5, 0.2521, 0.2391], ["Zr", "1a", 0, 0, 0.4948], ["Zr", "1b", 0, 0.5, 0.4987], ["Zr", "1b", 0, 0.5, 0.9853], ["Zr", "2h", 0.5, 0.2534, 0.7436]], "relaxed_in": "r²SCAN", "starting_structure": "a calculated one from the Alexandria database"}, "values": {"mean_charges_e": {"Mg": 1.0, "Zr": -0.58}, "charges_of_unlike_sites_e": {"Mg1": 1.16, "Mg2": 0.93, "Zr1": -0.62, "Zr2": -0.6, "Zr3": -1.84, "Zr4": 0.07}, "mean_basin_volumes_Å3": {"Mg": 11.3, "Zr": 29.9}, "electrons_outside_the_atoms_per_formula_unit": 0.1}, "ground_state": {"method": "r²SCAN", "program": "our DFT code", "energy_above_hull_meV_per_atom": 54, "magnetic_order": "none"}, "notes_on_the_results": {"notes": ["The density has maxima away from the nuclei, whose 0.10 electrons per formula unit belong to no atom."]}, "run_times": {"this_property": ["Our DFT code, r²SCAN single point with Bader charges (8 atoms, 480 k-points): 81 s on 4 vCPUs (Intel Xeon)."]}}